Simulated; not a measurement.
{"series": "Wet etching by NH₃, with 3 further water molecules: MH₂ with two M′H₃ groups, one of which leaves", "what_changes": "the elements M and M′", "about": "These values are gathered from the members' own records, and the series may have further members that aren't given here. A pair of members is compared in the methods that have both. The methods disagree on it if two put it in opposite orders, each by more than any stated margin, and it's otherwise too close to tell if one is within that margin. Signs are counted likewise. A percentage is null where the mean size is within the margin. Agreement between methods doesn't show that they're right.", "quantities": [{"quantity": "the free-energy barrier at 25 °C, in kJ/mol, as the largest rise from the separate reactants, their complex or an intermediate", "methods_and_checks": ["Each cluster is a free molecule, whose name gives the bond that breaks after a dash, or as atoms 1 and 2 of its SMILES, and one step's rate isn't a film's etch rate. The functionals' values are def2-TZVPD single points by PySCF 2.15.1, in SMD water unless another continuum is named, on B3LYP-D4's structures, which a learned potential proposed, and with B3LYP-D4's vibrations. Any CCSD(T) is Psi4 1.11's DLPNO, with MP2's correction to the basis limit and ωB97M-V's solvation. The separate reactants are the cluster alone, and the etchant with its waters, each at 1 mol/L but for water, which is pure. Every method's barrier is along the path whose top is the lowest found by ωB97M-V, though it may start from a minimum beside that path, and every method's highest free energy is on that same path, which needn't be the lowest by the other methods. These calculations missed their check against measurements. ωB97M-V's barriers are 13 kJ/mol (17%) off on average for molecules in water, and order 49 of 53 clearly different pairs rightly, but its differences are about as far off as the measured ones are large. Against films' etch rates it's 27 kJ/mol (30%) off for Si, Ge and their compounds, and 44 (54%) too low for metals' oxides. It orders only 24 of 35 clear pairs of films rightly, and wrongly makes nitride faster than silica in dilute HF, and Ge slower than Si in H₂O₂."], "members": [{"member": "SiH₂(SiH₃)–SiH₃", "note": "Direct.", "ωB97M-V": 149.9, "PBE0-D3(BJ)": 145.7, "r²SCAN-D4": 147.5, "LC-ωPBE-D3(BJ)": 157.4, "CCSD(T)": 164.0, "ωB97M-V in C-PCM": 151.6}, {"member": "SiH₂(GeH₃)–GeH₃", "note": "Direct.", "ωB97M-V": 124.9, "PBE0-D3(BJ)": 122.3, "r²SCAN-D4": 122.7, "LC-ωPBE-D3(BJ)": 134.7, "ωB97M-V in C-PCM": 130.8}, {"member": "GeH₂(SiH₃)–SiH₃", "note": "Direct.", "ωB97M-V": 176.1, "PBE0-D3(BJ)": 168.6, "r²SCAN-D4": 172.7, "LC-ωPBE-D3(BJ)": 180.2, "ωB97M-V in C-PCM": 183.1}, {"member": "GeH₂(GeH₃)–GeH₃", "note": "Direct.", "ωB97M-V": 154.5, "PBE0-D3(BJ)": 152.9, "r²SCAN-D4": 147.7, "LC-ωPBE-D3(BJ)": 162.4, "ωB97M-V in C-PCM": 163.5}], "agreement": {"margin": 4.0, "all methods": {"on_each_member's_sign": {"agree": 4, "disagree": 0}, "on_each_pair's_order": {"agree": 5, "disagree": 0, "too_close_to_tell": 1}}, "PBE0-D3(BJ) against ωB97M-V": {"on_each_member's_sign": {"agree": 4, "disagree": 0}, "on_each_pair's_order": {"agree": 6, "disagree": 0}, "mean_difference": -3.98, "mean_absolute_difference_as_percent_of_the_mean_size": 2.6, "mean_absolute_difference_in_changes_between_members_as_percent_of_their_mean_size": 12.2}, "r²SCAN-D4 against ωB97M-V": {"on_each_member's_sign": {"agree": 4, "disagree": 0}, "on_each_pair's_order": {"agree": 5, "disagree": 0, "too_close_to_tell": 1}, "mean_difference": -3.7, "mean_absolute_difference_as_percent_of_the_mean_size": 2.4, "mean_absolute_difference_in_changes_between_members_as_percent_of_their_mean_size": 9.4}, "LC-ωPBE-D3(BJ) against ωB97M-V": {"on_each_member's_sign": {"agree": 4, "disagree": 0}, "on_each_pair's_order": {"agree": 6, "disagree": 0}, "mean_difference": 7.32, "mean_absolute_difference_as_percent_of_the_mean_size": 4.8, "mean_absolute_difference_in_changes_between_members_as_percent_of_their_mean_size": 11.1}, "ωB97M-V in C-PCM against ωB97M-V": {"on_each_member's_sign": {"agree": 4, "disagree": 0}, "on_each_pair's_order": {"agree": 6, "disagree": 0}, "mean_difference": 5.9, "mean_absolute_difference_as_percent_of_the_mean_size": 3.9, "mean_absolute_difference_in_changes_between_members_as_percent_of_their_mean_size": 14.5}}}, {"quantity": "the path's highest free energy above the separate reactants at 25 °C, in kJ/mol", "methods_and_checks": ["Each cluster is a free molecule, whose name gives the bond that breaks after a dash, or as atoms 1 and 2 of its SMILES, and one step's rate isn't a film's etch rate. The functionals' values are def2-TZVPD single points by PySCF 2.15.1, in SMD water unless another continuum is named, on B3LYP-D4's structures, which a learned potential proposed, and with B3LYP-D4's vibrations. Any CCSD(T) is Psi4 1.11's DLPNO, with MP2's correction to the basis limit and ωB97M-V's solvation. The separate reactants are the cluster alone, and the etchant with its waters, each at 1 mol/L but for water, which is pure. Every method's barrier is along the path whose top is the lowest found by ωB97M-V, though it may start from a minimum beside that path, and every method's highest free energy is on that same path, which needn't be the lowest by the other methods. These calculations missed their check against measurements. ωB97M-V's barriers are 13 kJ/mol (17%) off on average for molecules in water, and order 49 of 53 clearly different pairs rightly, but its differences are about as far off as the measured ones are large. Against films' etch rates it's 27 kJ/mol (30%) off for Si, Ge and their compounds, and 44 (54%) too low for metals' oxides. It orders only 24 of 35 clear pairs of films rightly, and wrongly makes nitride faster than silica in dilute HF, and Ge slower than Si in H₂O₂."], "members": [{"member": "SiH₂(SiH₃)–SiH₃", "ωB97M-V": 149.9, "PBE0-D3(BJ)": 145.7, "r²SCAN-D4": 147.5, "LC-ωPBE-D3(BJ)": 157.4, "CCSD(T)": 164.0, "ωB97M-V in C-PCM": 151.6}, {"member": "SiH₂(GeH₃)–GeH₃", "ωB97M-V": 124.9, "PBE0-D3(BJ)": 122.3, "r²SCAN-D4": 122.7, "LC-ωPBE-D3(BJ)": 134.7, "ωB97M-V in C-PCM": 130.8}, {"member": "GeH₂(SiH₃)–SiH₃", "ωB97M-V": 176.1, "PBE0-D3(BJ)": 168.6, "r²SCAN-D4": 172.7, "LC-ωPBE-D3(BJ)": 180.2, "ωB97M-V in C-PCM": 183.1}, {"member": "GeH₂(GeH₃)–GeH₃", "ωB97M-V": 154.5, "PBE0-D3(BJ)": 152.9, "r²SCAN-D4": 147.7, "LC-ωPBE-D3(BJ)": 162.4, "ωB97M-V in C-PCM": 163.5}], "agreement": {"margin": 4.0, "all methods": {"on_each_member's_sign": {"agree": 4, "disagree": 0}, "on_each_pair's_order": {"agree": 5, "disagree": 0, "too_close_to_tell": 1}}, "PBE0-D3(BJ) against ωB97M-V": {"on_each_member's_sign": {"agree": 4, "disagree": 0}, "on_each_pair's_order": {"agree": 6, "disagree": 0}, "mean_difference": -3.98, "mean_absolute_difference_as_percent_of_the_mean_size": 2.6, "mean_absolute_difference_in_changes_between_members_as_percent_of_their_mean_size": 12.2}, "r²SCAN-D4 against ωB97M-V": {"on_each_member's_sign": {"agree": 4, "disagree": 0}, "on_each_pair's_order": {"agree": 5, "disagree": 0, "too_close_to_tell": 1}, "mean_difference": -3.7, "mean_absolute_difference_as_percent_of_the_mean_size": 2.4, "mean_absolute_difference_in_changes_between_members_as_percent_of_their_mean_size": 9.4}, "LC-ωPBE-D3(BJ) against ωB97M-V": {"on_each_member's_sign": {"agree": 4, "disagree": 0}, "on_each_pair's_order": {"agree": 6, "disagree": 0}, "mean_difference": 7.32, "mean_absolute_difference_as_percent_of_the_mean_size": 4.8, "mean_absolute_difference_in_changes_between_members_as_percent_of_their_mean_size": 11.1}, "ωB97M-V in C-PCM against ωB97M-V": {"on_each_member's_sign": {"agree": 4, "disagree": 0}, "on_each_pair's_order": {"agree": 6, "disagree": 0}, "mean_difference": 5.9, "mean_absolute_difference_as_percent_of_the_mean_size": 3.9, "mean_absolute_difference_in_changes_between_members_as_percent_of_their_mean_size": 14.5}}}, {"quantity": "the free energy of the whole reaction with the neutral reagent, between separate molecules with no explicit water at 25 °C, in kJ/mol", "methods_and_checks": ["Each cluster is a free molecule, whose name gives the bond that breaks after a dash, or as atoms 1 and 2 of its SMILES, and one step's rate isn't a film's etch rate. The functionals' values are def2-TZVPD single points by PySCF 2.15.1, in SMD water unless another continuum is named, on B3LYP-D4's structures, which a learned potential proposed, and with B3LYP-D4's vibrations. Any CCSD(T) is Psi4 1.11's DLPNO, with MP2's correction to the basis limit and ωB97M-V's solvation. The separate reactants are the cluster alone, and the etchant with its waters, each at 1 mol/L but for water, which is pure.", "Against eight measured equilibria, ωB97M-V's net reactions are 28 kJ/mol (109%) too favourable for the four in which HF replaces a borate's OH, and 6 (47%) off on average for the rest."], "members": [{"member": "SiH₂(SiH₃)–SiH₃", "ωB97M-V": -33.5, "PBE0-D3(BJ)": -15.9, "r²SCAN-D4": -24.5, "LC-ωPBE-D3(BJ)": -22.4, "CCSD(T)": -27.5, "ωB97M-V in C-PCM": -32.5}, {"member": "SiH₂(GeH₃)–GeH₃", "ωB97M-V": -20.3, "PBE0-D3(BJ)": -7.1, "r²SCAN-D4": -14.9, "LC-ωPBE-D3(BJ)": -14.1, "CCSD(T)": -15.9, "ωB97M-V in C-PCM": -20.1}, {"member": "GeH₂(SiH₃)–SiH₃", "ωB97M-V": 24.3, "PBE0-D3(BJ)": 36.1, "r²SCAN-D4": 29.9, "LC-ωPBE-D3(BJ)": 31.3, "CCSD(T)": 28.9, "ωB97M-V in C-PCM": 26.1}, {"member": "GeH₂(GeH₃)–GeH₃", "ωB97M-V": 37.1, "PBE0-D3(BJ)": 45.5, "r²SCAN-D4": 39.5, "LC-ωPBE-D3(BJ)": 39.4, "CCSD(T)": 40.4, "ωB97M-V in C-PCM": 38.5}], "agreement": {"margin": 4.0, "all methods": {"on_each_member's_sign": {"agree": 4, "disagree": 0}, "on_each_pair's_order": {"agree": 6, "disagree": 0}}, "PBE0-D3(BJ) against ωB97M-V": {"on_each_member's_sign": {"agree": 4, "disagree": 0}, "on_each_pair's_order": {"agree": 6, "disagree": 0}, "mean_difference": 12.8, "mean_absolute_difference_as_percent_of_the_mean_size": 44.3, "mean_absolute_difference_in_changes_between_members_as_percent_of_their_mean_size": 11.3}, "r²SCAN-D4 against ωB97M-V": {"on_each_member's_sign": {"agree": 4, "disagree": 0}, "on_each_pair's_order": {"agree": 6, "disagree": 0}, "mean_difference": 5.6, "mean_absolute_difference_as_percent_of_the_mean_size": 19.4, "mean_absolute_difference_in_changes_between_members_as_percent_of_their_mean_size": 7.8}, "LC-ωPBE-D3(BJ) against ωB97M-V": {"on_each_member's_sign": {"agree": 4, "disagree": 0}, "on_each_pair's_order": {"agree": 6, "disagree": 0}, "mean_difference": 6.65, "mean_absolute_difference_as_percent_of_the_mean_size": 23.1, "mean_absolute_difference_in_changes_between_members_as_percent_of_their_mean_size": 10.6}, "CCSD(T) against ωB97M-V": {"on_each_member's_sign": {"agree": 4, "disagree": 0}, "on_each_pair's_order": {"agree": 6, "disagree": 0}, "mean_difference": 4.57, "mean_absolute_difference_as_percent_of_the_mean_size": 15.9, "mean_absolute_difference_in_changes_between_members_as_percent_of_their_mean_size": 3.2}, "ωB97M-V in C-PCM against ωB97M-V": {"on_each_member's_sign": {"agree": 4, "disagree": 0}, "on_each_pair's_order": {"agree": 6, "disagree": 0}, "mean_difference": 1.1, "mean_absolute_difference_as_percent_of_the_mean_size": 3.8, "mean_absolute_difference_in_changes_between_members_as_percent_of_their_mean_size": 2.0}}}]}